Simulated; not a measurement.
{"formula": "Cs4PCl", "space_group": "R-3m", "property": "orbital make-up of the electronic states", "method": {"name": "r²SCAN+rVV10, with Löwdin's projections of the states", "program": "our DFT code", "known_error": "In our tests on 61 crystals, our DFT code and VASP agreed within 0.05 eV on a centre and 1 point on a share nine times in ten, but another choice of orbitals often changes a share by 10 to 60% of itself, and typically moves a centre by 0.1 eV, or by 0.3 for an early metal's d and 0.7 for a metal's p."}, "notes": ["Our DFT code projects the states on free atoms' orbitals, made orthogonal by Löwdin's method, and our own script averages over energy, so counts and shares are approximate.", "A shell's centre is the mean energy of the middle 80% of its filled states, over all its element's atoms, and its marks are the means around their 10% and 90% points. Its count includes its share of the bonds, so a formally empty shell has one too.", "Energies are from the valence-band top, and states are counted down to −17 eV. A shell may have gaps between its marks, so its centre is a mean and needn't be a level. Weight in a distant band can pull a mark far out, and the centre too.", "The shares of the highest filled and the lowest empty state are means over any states that are degenerate with them. Those within 0.3 eV can differ, since a flatter band nearby can outweigh that state.", "The empty d shell of Cs isn't projected on, so the other atoms' shares take in part of that weight.", "These states are calculated without spin–orbit coupling, which would split Cs 5p."], "caution": "Some of these results are doubtful; see the notes after them.", "values": {"filled_shells": {"Cs 5p": {"electrons_per_atom": 6.0, "centre_eV": -10.17, "lower_mark_eV": -10.9, "upper_mark_eV": -9.3}, "P 3p": {"electrons_per_atom": 4.8, "centre_eV": -0.34, "lower_mark_eV": -0.7, "upper_mark_eV": -0.1}, "Cl 3p": {"electrons_per_atom": 5.8, "centre_eV": -5.06, "lower_mark_eV": -5.2, "upper_mark_eV": -4.9}}, "shares_within_0.3_eV_of_the_valence_band_top_percent": {"P 3p": 83, "the rest": 17}, "shares_within_0.3_eV_of_the_conduction_band_bottom_percent": {"P 3p": 9, "the rest": 91}, "shares_of_the_highest_filled_state_percent": {"P 3p": 90, "the rest": 10}, "shares_of_the_lowest_empty_state_percent": {"the rest": 100}}, "structure": {"cell": {"a": 6.038, "c": 26.945}, "sites": [["Cs", "6c", 0, 0, 0.1225], ["Cs", "6c", 0, 0, 0.3672], ["P", "3a", 0, 0, 0], ["Cl", "3b", 0, 0, 0.5]], "relaxed_in": "r²SCAN+rVV10", "starting_structure": "a calculated one from the Alexandria database"}, "ground_state": {"method": "r²SCAN+rVV10", "program": "our DFT code", "energy_above_hull_meV_per_atom": 58, "magnetic_order": "none"}, "notes_on_the_results": {"notes": ["The highest energy at which Cs 5p holds most of the states is −9.17 eV, and the next band begins 1.40 eV above that.", "The rest of the states lies in shells that aren't named, such as most elements' outer s, or in no orbital, as between the atoms. At the conduction-band bottom it is so large that the named shells are a poor description. Most metals' empty p shells aren't projected on, so their neighbours' counts and shares take in part of that weight.", "The remaining notes are on the crystal's structure and ground state.", "The crystal's relaxation began in space group C2/m with 6 atoms in the primitive cell, and ended within 0.03 Å of the higher symmetry of space group R-3m.", "In r²SCAN+rVV10, a gap as narrow as this crystal's is often half the real one, or less."]}, "run_times": {"this_property": ["Our DFT code, r²SCAN+rVV10 single point with density of states (6 atoms, 6×6×6 k-mesh, 12×12×12 k-mesh for the density of states): 91 s on 16 vCPUs (Intel Xeon)."]}}